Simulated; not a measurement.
{"formula": "ScP2Se6", "space_group": "R3", "property": "electric field gradients and quadrupole couplings", "method": {"name": "r²SCAN+rVV10", "program": "dft", "known_error": "In our tests on 74 crystals, none a known magnet or with a U, 83 quadrupole couplings lay typically 10% from the measured ones, but small ones can be far off, and in four salts with nearly degenerate d orbitals Fe's Mössbauer splittings were mostly 1.6 to 3 times too large."}, "notes": ["The gradients are for atoms at rest. Vzz is the tensor's principal value of largest size. A coupling is the size of eQVzz/h, for the isotope's tabulated quadrupole moment Q (Stone, IAEA, INDC(NDS)-0833, 2021). A site's number counts its element's sites in the structure's order.", "The gradients are those of the magnetic state, whose order, uneven filling of the orbitals or slight distortion can give a site a gradient or an asymmetry that the structure's symmetry forbids. Where it makes a site's atoms differ, the largest is given. An NQR line leaves out the hyperfine field of that order, which would split it."], "caution": "The crystal's structure or ground state is in some doubt; see the notes after the results.", "structure": {"cell": {"a": 6.343, "c": 20.06}, "sites": [["Sc", "3a", 0, 0, 0], ["P", "3a", 0, 0, 0.2769], ["P", "3a", 0, 0, 0.3892], ["Se", "9b", 0.0017, 0.3409, 0.7531], ["Se", "9b", 0.0037, 0.6583, 0.58]], "relaxed_in": "r²SCAN+rVV10", "starting_structure": "a calculated one from the Alexandria database"}, "values": {"sites": {"Sc": {"Vzz_1e21_V_per_m2": -1.38, "asymmetry": 0.0, "Vzz_axis": "along c", "isotope": "45Sc", "quadrupole_coupling_size_MHz": 7.33, "highest_NQR_line_MHz": 1.57}, "P1": {"Vzz_1e21_V_per_m2": 0.62, "asymmetry": 0.0}, "P2": {"Vzz_1e21_V_per_m2": 0.48, "asymmetry": 0.0}, "Se1": {"Vzz_1e21_V_per_m2": 41.9, "asymmetry": 0.18}, "Se2": {"Vzz_1e21_V_per_m2": 41.9, "asymmetry": 0.14}}}, "ground_state": {"method": "r²SCAN+rVV10", "program": "dft", "energy_above_hull_meV_per_atom": 45, "magnetic_order": "ferromagnetic", "kind_of_order_is_decided_in_this_method": false}, "notes_on_the_results": {"notes": ["At P1, P2, Se1 and Se2, a coarser mesh of k-points may change the gradient by up to a quarter, or by 0.04 × 10²¹ V/m² where it is small.", "The remaining notes are on the crystal's structure and ground state.", "The magnetic order is undecided, since the lowest states are too close to rank with confidence. DFT often gives a metal weak moments that the real one lacks, so this one's may not be real."]}, "run_times": {"this_property": ["r²SCAN+rVV10 single point with electric field gradients, 2 runs (9 atoms, spin-polarised): 1.8 min (800 k-points) and 3.3 min (2,000 k-points) on 16 vCPUs (AMD EPYC)."]}}